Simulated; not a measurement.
{"formula": "BaMgZnV2O8", "space_group": "Iba2", "property": "Bader charges", "method": {"name": "r²SCAN, with Bader's analysis of the density", "program": "our DFT code", "known_error": "In our tests on over 100 crystals, our DFT code's and VASP's mean charges of an element differed by 0.01 e in the median, and by about 0.3 e at most, in perchlorates, where our DFT code's match a calculation with all the electrons."}, "notes": ["Sites are numbered by element in the order of the structure's list, and are given only where an element's atoms differ by 0.05 e or more.", "A Bader charge is not an oxidation state: in a salt it's usually smaller, and in an alloy it also counts how the atoms share the space.", "Our own script averages the atoms' charges, and gives any maximum of the density on a bond between two like atoms of a non-metal or metalloid to those atoms.", "The remaining notes are on the crystal's structure and ground state.", "In our tests on thirteen oxides of pentavalent V, the gap in r²SCAN was from 13% narrower than the measured one to 30% wider, and more often wider."], "structure": {"cell": {"a": 8.422, "b": 12.449, "c": 12.438}, "sites": [["Ba", "8c", 0.1247, 0.2499, 0], ["Mg", "8c", 0.1262, 0.0819, 0.33], ["Zn", "8c", 0.1241, 0.4179, 0.6664], ["V", "4a", 0, 0, 0.0791], ["V", "4b", 0, 0.5, 0.4187], ["V", "8c", 0.249, 0.1697, 0.7496], ["O", "8c", 0.0966, 0.0867, 0.4969], ["O", "8c", 0.0972, 0.4127, 0.5007], ["O", "8c", 0.1171, 0.0908, 0.8219], ["O", "8c", 0.1179, 0.4074, 0.1757], ["O", "8c", 0.1328, 0.0732, 0.1574], ["O", "8c", 0.1319, 0.4269, 0.8409], ["O", "8c", 0.1517, 0.2512, 0.662], ["O", "8c", 0.1548, 0.2478, 0.3363]], "relaxed_in": "r²SCAN", "starting_structure": "a calculated one from the Materials Project"}, "values": {"mean_charges_e": {"Ba": 1.64, "Mg": 1.77, "Zn": 1.42, "V": 2.25, "O": -1.17}, "charges_of_unlike_sites_e": {"O1": -1.15, "O2": -1.1, "O3": -1.27, "O4": -1.15, "O5": -1.21, "O6": -1.21, "O7": -1.1, "O8": -1.15}, "mean_basin_volumes_Å3": {"Ba": 22.7, "Mg": 4.7, "Zn": 8.6, "V": 7.4, "O": 14.0}}, "ground_state": {"method": "r²SCAN", "program": "our DFT code", "energy_above_hull_meV_per_atom": 0, "magnetic_order": "none"}, "run_times": {"this_property": ["Our DFT code, r²SCAN single point with Bader charges (52 atoms, 75 k-points): 54 s on 16 vCPUs (AMD EPYC)."]}}